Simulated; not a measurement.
{"film": "amorphous In–Sn oxide (In:Sn = 5:1)", "defect": "one added H", "series": "Added H atoms in amorphous In–Sn oxide (In:Sn = 5:1), from site to site", "method": "Plane-wave PAW DFT in our DFT code, at the one k-point (¼, ¼, ¼) and at the film's own fixed lattice. r²SCAN found the structures, with the middle of a smooth cutoff at 330 eV in the searches and then at 540 eV. HSE06, DD-PBE0 and HISS are single points at those structures, at 510 eV. DD-PBE0 has 1/ε∞ = 0.242 of exact exchange, by the film's calculated ε∞, and HISS is a double range-separated hybrid. An even number of electrons was relaxed without spin, and then tested for a lower magnetic state in r²SCAN, but in the hybrids only at saddles with a narrow gap. \"HSE06, relaxed\" is no single point, but has each structure converged again in HSE06. At each charge DFT relaxed starting structures about the site, and for a full shell that stayed there a learned potential proposed more. The lowest form at the site was taken, which needn't be the lowest in the cell. Where hops were searched, it then settled, step by step, into any lower minimum that it reaches with its electrons kept, either over less than 0.2 eV or, if that minimum is no hop away, by a way no higher than its lowest hop. Values are for the settled form unless they say otherwise. H was searched throughout one sphere, of radius 3.5 Å about an O, so its forms lie at different places. At +1 it's a hydroxyl. At −1 it was searched as H⁻ on metal, and separately as a hydroxyl beside two electrons that metals trap within 4.2 Å of the H, and a level takes the lower of those in each method unless it says otherwise. That second search mostly began by drawing two metals together as the O between them made way, or by making room for a lone pair on any Sn, Sb or Ge. It had no learned potential, hops or settling, so how fast its form arises is unknown, and charge 0 wasn't started from it. A formation energy has the Fermi level at the conduction edge, counts O from ½O₂ and H from ½H₂ at rest, and has Kumagai and Oba's correction for a charge's images. A level (q/q′) is the Fermi level at which those charges tie. Levels are counted from the same method's conduction edge in the perfect cell, with its atoms at rest, so a negative one is in the gap and a positive one in the band. That edge is at Γ, from a 2×2×2 mesh. Electrons that spread over more than a quarter of the atoms are the band's, and give no value. Atoms' shares and charges, lengths and harmonic wavenumbers are r²SCAN's. A free energy adds the ideal gas and three modes for each atom that comes or goes, and no other change in the film's vibrations or edges. To see whether the glass itself had relaxed, each full shell's form was undone, with any missing O put back in the best of up to 25 holes. A form one hop away wasn't, and may include such a gain. It's the end of one of the lowest few hops, and others may end lower. A metal counts as bonded to O and to H within 2.65 and 2.45 Å for In and 2.6 and 2.35 Å for Sn. A bond to O is broken or made if it passes that by 0.15 Å on both sides. Coordinates are in Å from the O, the vacant site, the H or the middle of two H.", "film's_making": "The film is modelled by 6 cubic and periodic cells of 155 atoms, with no surface and no hydrogen of their own. They're fully oxidised (In at +3, Sn at +4), so no cation dopes them, and they have no carriers. A learned potential cooled each from a melt, at 30 K/ps from 1,900 to 700 K, at no pressure. Its cations began mixed at random, and cells so small can't show whether they would separate. 3 more of this film's cells were dropped for beginning to crystallise. r²SCAN relaxed the cells to zero pressure, though a cube keeps a shear stress, mostly of 1 to 2 GPa, and aged them: it put a vacancy (neutral, and +2) or a proton at each O, or a hydride beside each metal atom, relaxed, undid that and relaxed again, and kept forms that were over 0.04 eV lower with no O–O or metal–metal bond. A wider search can still find lower ones. A sputtered or ALD film isn't made so, and its structure may differ.", "known_errors": "A random sample of defects was repeated, across some tens of amorphous oxides of In or Sn with various other cations. At the same structures, 34 r²SCAN levels differed in VASP by 0.03 eV, and 70 formation energies by 0.05 (root mean squares; 2 and 4% of the gap). From each method's conduction edge, 136 levels lay on average 0.53 eV higher in r²SCAN than in the RPA with G₀W₀'s edge, and 0.38 higher in HSE06 (20 and 14% of G₀W₀'s gap). DD-PBE0's and HISS's differed from the RPA's by 2 and 4% of it (root mean squares), though their gaps are 19 and 23% wider. None of those was a one-electron level, or that of a hydroxyl's own search. At 16 sites in ten oxides with other cations than In, Ga and Zn, about 50% more starts were added to r²SCAN's search for a hydroxyl at −1. Fourteen kept their energy within 0.05 eV. One came out 0.09 eV higher, and one 0.74 lower, which lowers its level by about a third of r²SCAN's gap. The following tests are of the same methods in amorphous In–Ga–Zn oxides. At 34 sites r²SCAN's search was repeated with twice the effort and another seed. Of their 60 forms, 49 kept their energy within 0.05 eV. Seven came out lower, by up to 0.4 eV (about 30% of r²SCAN's gap), and four higher, by up to 0.75. Forms in five compositions were relaxed again in cells eight times as large, in r²SCAN at the lower cutoff and with no new search. Some bare vacancies then gave their electrons to the band, and fell by 0.4 to 1.5 eV (30% of r²SCAN's gap or more), so the small cell can hold forms that a film wouldn't. They were all three neutral ones whose filled level lay within 0.3 eV of the conduction edge, three of 13 from there to 0.7, and seven of nine at +1 within 0.6, but none of 13 deeper forms. With electrons kept at the defect, 39 levels moved by 0.05 eV (root mean square; 4% of that gap), and 81 formation energies by 0.06, but 20 others, in which more than five atoms move over 0.5 Å, by 0.18 (15%). Those tests were made before the hydroxyl was searched at −1. With about twice the starts its energy stayed within 0.05 eV at 17 of 24 sites, fell at six, by up to 0.3 eV (about 25% of r²SCAN's gap), and rose at one, by 0.4. A site then also starts from the whole cell's other minima, which lowered about one in eight, by a median of 0.3 eV and up to 1.2. Others may be missed by as much. In cells eight times as large, 20 forms with two electrons trapped beside one H were relaxed again too. Five of the nine whose filled level lay over r²SCAN's conduction edge or within 0.3 eV of it gave them to the band, but none of 11 deeper ones. With their electrons kept, their levels moved by 0.05 eV (root mean square; 3% of r²SCAN's gap). With the hydroxyl, 13 r²SCAN levels differed in VASP by 0.02 eV (2% of the gap), and 11 lay on average 0.57 eV over the RPA's, HSE06's 0.36 over, DD-PBE0's 0.04 under and HISS's 0.06 over (19, 12, 1 and 2% of G₀W₀'s gap). The correction for images puts its whole charge at the H, which by a model of two point charges lowers its level by about 0.02 eV.", "lab_check": "Nothing that this method gives for defects in this film has been checked against measurements. Against six measured amorphous oxides with Sn or Mg, HSE06's gaps were on average 31% too narrow, and HISS's and DD-PBE0's 12 and 15% off (root mean squares). What follows is of the same method in oxides of In, Ga and Zn alone. We found no measured thermodynamic level or formation energy of this defect in an amorphous film, so those and their trends with composition are unchecked. r²SCAN and HSE06 make H a shallow donor in crystalline ZnO, In₂O₃ and β-Ga₂O₃, as H or muonium is observed to be, while DD-PBE0 and HISS put its (+1/−1) level 0.3 eV under β-Ga₂O₃'s conduction edge. In dense amorphous InGaZnO₄ each method makes the lowest H⁺ stabler than the lowest H⁻ up to the conduction edge, in all eight cells, and in HSE06 no neutral atom was stable at any of 58 sites, as measured carriers and muons imply. A hydroxyl beside two trapped electrons, which was searched after that check, is stabler than the cell's lowest H⁺ at the edge in one of them in DD-PBE0 and HISS, and in none in r²SCAN or HSE06. With no bar set, H⁻'s filled level there (at the 50 or so sites where it stood out from the valence band) was on average 27% shallower in HSE06 than a measured state that grows with H but may be OH's, and 3 to 6% deeper in HISS and DD-PBE0. Five of hydrogen's harmonic wavenumbers in crystalline ZnO and In₂O₃ were 5.3% from measured ones in r²SCAN (root mean square, with the stretches' anharmonicity taken out), which just misses our bar of 5%. HSE06's gap of amorphous InGaZnO₄ is 21% under measured ones, and DD-PBE0's and HISS's are 8 to 9% over.", "cell": {"atoms": "In50 Sn10 O95", "side_Å": 12.63, "film's_density_g/cm³": 6.92}, "site": "cell 1, site 144, an O that was chosen at random, apart from its cell's others", "cell's_gap_eV": {"r²SCAN": 0.79, "HSE06": 1.71, "DD-PBE0": 2.32, "HISS": 2.64, "HSE06, relaxed": 1.78}, "calculated_static_permittivity_in_the_correction": 17.0, "charges": [{"charge": "+1", "starting_structures": "55, of which 14 went to another place or bonding", "hydrogen_is": "a hydroxyl", "hydrogen": [{"nearest_O_Å": 0.984, "next_O_Å": 2.0, "between_those_O_Å": 2.95, "nearest_O's_metals": "Sn at 2.08 Å (6 O), In at 2.33 Å (6 O)", "Bader_charge_e": 0.61}], "from_the_chosen_site_Å": 2.97, "film's_change": {"furthest_move": "In by 1.46 Å", "move_over_0.5_Å": "2 In and 2 O", "bonds_broken": "6 In–O", "bonds_made": "2 In–O"}, "atoms_within_3.5_Å_xyz": "H 0.00 0.00 0.00; O 0.20 -0.89 0.36; O 0.25 1.77 -0.91; Sn 0.76 -0.61 2.34; O -2.17 0.61 1.54; O -2.20 -1.29 -1.29; In 1.42 -1.72 -1.88; O 0.34 1.41 2.55; In -2.93 0.40 -0.31; In -1.22 -2.72 0.04; O 2.53 0.27 1.69; O 2.69 -0.14 -1.46; Sn 2.11 1.74 -1.67", "H's_wavenumbers_cm⁻¹": [3395, 1061, 761], "formation_energy_eV": {"r²SCAN": -1.66, "HSE06": -1.61, "DD-PBE0": -1.34, "HISS": -1.29}, "of_which_the_images'_correction_in_r²SCAN_eV": 0.06, "to_add_for_a_free_energy_eV": {"for its H, against 0.05 bar of H₂": {"100 °C": 0.44}}}, {"charge": "0", "searched_without": "any start from the hydroxyl beside trapped electrons, which with one electron may be a form too, and the lowest", "starting_structures": "2, of which 2 gave electrons to the conduction band", "no_form": "r²SCAN found none here, and the hybrids weren't tried."}, {"charge": "−1", "searched_as": "H⁻ on metal", "starting_structures": "45, of which 4 went to another place or bonding and 21 gave electrons to the conduction band", "hydrogen_is": "H on metal", "hydrogen": [{"nearest_O_Å": 2.445, "its_metals": "Sn at 1.74 Å (5 O), In at 1.85 Å (5 O)", "Bader_charge_e": -0.46}], "from_the_chosen_site_Å": 5.08, "film's_change": {"furthest_move": "O by 0.80 Å", "move_over_0.5_Å": "2 O", "bonds_broken": "3 In–O", "bonds_made": "1 In–O"}, "atoms_within_3.5_Å_xyz": "H 0.00 0.00 0.00; Sn 0.32 -1.64 0.48; In -0.54 1.62 -0.73; O -1.17 1.50 1.54; O 1.04 -0.61 2.16; O 1.42 2.01 0.44; O -2.30 0.40 -0.93; O -0.05 -2.02 -1.49; O 2.29 -1.05 -0.45; O -1.71 -1.63 1.19; O 0.76 1.12 -2.28; Sn 0.82 1.53 2.33; In 1.39 -0.84 -2.53; In -2.91 0.16 1.20; In -1.87 -1.47 -2.23; In 3.16 0.84 0.12", "H's_wavenumbers_cm⁻¹": [2102, 833, 722], "highest_filled_Kohn–Sham_level_with_over_8%_on_H,_where_near_or_over_the_valence_edge_eV": {"r²SCAN": -0.92, "HSE06": -1.75, "DD-PBE0": -2.36, "HISS": -2.58, "HSE06, relaxed": -1.81}, "formation_energy_eV": {"r²SCAN": 1.51, "HSE06": 1.39, "DD-PBE0": 1.11, "HISS": 0.97, "HSE06, relaxed": 1.34}, "of_which_the_images'_correction_in_r²SCAN_eV": 0.09, "a_lower_form_one_hop_away": {"hop": "from H on metal to a hydroxyl", "barrier_in_r²SCAN_eV": 0.37, "formation_energy_eV": {"r²SCAN": 0.97, "HSE06": 0.76, "DD-PBE0": 0.49, "HISS": 0.46}}, "to_add_for_a_free_energy_eV": {"for its H, against 0.05 bar of H₂": {"100 °C": 0.34}}}, {"charge": "−1", "searched_as": "a hydroxyl beside two trapped electrons", "starting_structures": "118, of which 92 gave electrons to the conduction band, 9 went to another place or bonding and 6 trapped their charge elsewhere in the film", "hydrogen_is": "a hydroxyl", "hydrogen": [{"nearest_O_Å": 0.969, "next_O_Å": 2.39, "between_those_O_Å": 3.24, "nearest_O's_metals": "In at 2.10 Å (5 O), In at 2.12 Å (6 O)", "Bader_charge_e": 0.61}], "trapped_electrons": {"of_the_highest_filled_level": "Sn with 3 O has 30% (and gains 0.99 e)"}, "from_the_chosen_site_Å": 3.41, "film's_change": {"furthest_move": "Sn by 1.97 Å", "move_over_0.5_Å": "1 Sn, 1 In and 1 O", "bonds_broken": "2 In–O and 2 Sn–O", "bonds_made": "1 In–O"}, "atoms_within_3.5_Å_xyz": "H 0.00 0.00 0.00; O -0.94 0.20 -0.11; O 1.80 -1.51 -0.41; In -2.43 -1.06 0.67; In -1.88 2.10 -0.10; O 2.24 1.39 1.00; O 1.02 0.88 -2.52; O -0.77 -2.43 1.31; In 1.23 0.85 2.74; O 0.07 3.15 0.27; Sn 2.25 -0.75 -2.23; In 0.62 -3.17 -0.73; O -0.54 -0.07 3.31; O 1.76 -1.20 2.68; O -1.27 2.36 -2.19; O -0.56 -2.46 -2.37", "H's_wavenumbers_cm⁻¹": [3685, 803, 567], "trapped_electrons'_Kohn–Sham_level_eV": {"r²SCAN": -0.08, "HSE06": -0.57, "DD-PBE0": -1.16, "HISS": -1.08, "HSE06, relaxed": -0.67}, "formation_energy_eV": {"r²SCAN": 1.6, "HSE06": 1.33, "DD-PBE0": 1.06, "HISS": 0.99, "HSE06, relaxed": 1.26}, "of_which_the_images'_correction_in_r²SCAN_eV": 0.08, "to_add_for_a_free_energy_eV": {"for its H, against 0.05 bar of H₂": {"100 °C": 0.43}}, "relaxed_at_+1,_in_r²SCAN_at_the_lower_cutoff": {"over_the_form_given_at_+1_eV": 0.85, "film's_furthest_atom_from_its_first_place_Å": 1.07}}], "level_(+1/−1)_from_the_conduction_edge_eV": {"r²SCAN": 1.58, "HSE06": 1.47, "DD-PBE0": 1.2, "HISS": 1.13}, "that_level_with_each_form_at_−1_eV": {"searched as H⁻ on metal": {"r²SCAN": 1.58, "HSE06": 1.5, "DD-PBE0": 1.22, "HISS": 1.13}, "searched as a hydroxyl beside two trapped electrons": {"r²SCAN": 1.63, "HSE06": 1.47, "DD-PBE0": 1.2, "HISS": 1.14}}, "that_level_with_the_lower_forms_one_hop_away_eV": {"r²SCAN": 1.31, "HSE06": 1.19, "DD-PBE0": 0.92, "HISS": 0.87}, "stable_charge_at_the_conduction_edge,_before_any_hop": {"r²SCAN": "+1", "HSE06": "+1", "DD-PBE0": "+1", "HISS": "+1"}, "those_methods_agree_on_it": true, "notes": ["At charge +1, relaxing in HSE06 led to another structure, with a move of 0.9 Å, so that has no value.", "At charge +1, the film doesn't go back once the defect is undone, but in r²SCAN stays 0.24 eV over where it began.", "In the first form at −1, it settled outside the places or the bonding that were searched, and the values are for where it went.", "In the second form at −1, in r²SCAN, the highest filled level lies over the conduction edge or within 0.3 eV of it, so in a larger cell the band may take its electrons.", "In the second form at −1, the film doesn't go back once the defect is undone, but in r²SCAN stays 0.97 eV over where it began."], "note_on_the_runs": "A run of rough relaxations has up to four, with the time of all and the steps of the longest.", "run_times": ["rough r²SCAN relaxations of a search, in our DFT code, 65 runs (155 to 156 atoms): 66 to 2,271 s each on 4 vCPUs (AMD EPYC, Intel Xeon).", "relaxations with a learned potential, and not DFT, 2 runs (156 atoms): 7 to 9 s each on one shared H100.", "r²SCAN relaxation and single point, in our DFT code, 7 runs (155 to 156 atoms): 174 to 620 s each on 8 vCPUs (AMD EPYC, Intel Xeon).", "single points in HSE06, DD-PBE0, HISS, with the search for lower states, in our DFT code, 3 runs (156 atoms): 605 to 1,359 s each on 16 vCPUs (AMD EPYC, Intel Xeon).", "HSE06 relaxation and single point, in our DFT code, 2 runs (156 atoms): 349 to 691 s each on 16 vCPUs (AMD EPYC).", "r²SCAN force constants by finite differences, in our DFT code, 3 runs (156 atoms): 220 to 740 s each on 8 vCPUs (AMD EPYC, Intel Xeon).", "the molecule H₂ in each method, in our DFT code (2 atoms): 97 s on 8 vCPUs (AMD EPYC).", "HSE06 relaxation and single point, in our DFT code, 2 runs (155 to 156 atoms): 20 to 28 s each on one H100.", "single points in HSE06, DD-PBE0, HISS, with the search for lower states, in our DFT code (155 atoms): 49 s on one H100.", "single points in r²SCAN, HSE06, DD-PBE0, HISS, with the search for lower states, in our DFT code (155 atoms): 1,878 s on 32 vCPUs (AMD EPYC).", "single points in HSE06, with the search for lower states, in our DFT code (155 atoms): 1,528 s on 32 vCPUs (Intel Xeon)."]}